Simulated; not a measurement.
{"formula": "C12H6N4O2S", "space_group": "P-1", "property": "electric field gradients and quadrupole couplings", "method": {"name": "r²SCAN+rVV10", "program": "dft", "known_error": "In our tests on 74 crystals, 83 quadrupole couplings of various elements lay typically 10% from the measured ones, and within 25% four times in five, though small ones can be far off."}, "notes": ["The gradients are for atoms at rest. Vzz is the tensor's principal value of largest size. A coupling is the size of eQVzz/h, for the isotope's tabulated quadrupole moment Q (Stone, IAEA, INDC(NDS)-0833, 2021). A site's number counts its element's sites in the structure's order.", "Our tests had no ²H, and no ¹⁴N in a molecule. Where water or a CH₃, NH₃ or NH₄ group turns, a measured coupling is an average, and can be far smaller."], "caution": "The crystal's structure or ground state is in some doubt; see the notes after the results.", "values": {"sites": {"C1": {"Vzz_1e21_V_per_m2": 3.37, "asymmetry": 0.03}, "C2": {"Vzz_1e21_V_per_m2": 2.81, "asymmetry": 0.33}, "C3": {"Vzz_1e21_V_per_m2": 2.7, "asymmetry": 0.29}, "C4": {"Vzz_1e21_V_per_m2": 3.48, "asymmetry": 0.05}, "C5": {"Vzz_1e21_V_per_m2": 4.09, "asymmetry": 0.17}, "C6": {"Vzz_1e21_V_per_m2": 1.92, "asymmetry": 0.72}, "C7": {"Vzz_1e21_V_per_m2": 1.95, "asymmetry": 0.69}, "C8": {"Vzz_1e21_V_per_m2": 4.16, "asymmetry": 0.17}, "C9": {"Vzz_1e21_V_per_m2": 3.81, "asymmetry": 0.56}, "C10": {"Vzz_1e21_V_per_m2": 3.95, "asymmetry": 0.62}, "C11": {"Vzz_1e21_V_per_m2": 3.91, "asymmetry": 0.36}, "C12": {"Vzz_1e21_V_per_m2": 3.94, "asymmetry": 0.34}, "H1": {"Vzz_1e21_V_per_m2": 2.83, "asymmetry": 0.05, "isotope": "2H", "quadrupole_coupling_size_MHz": 0.195, "highest_NQR_line_MHz": 0.149}, "H2": {"Vzz_1e21_V_per_m2": 2.84, "asymmetry": 0.04, "isotope": "2H", "quadrupole_coupling_size_MHz": 0.196, "highest_NQR_line_MHz": 0.149}, "H3": {"Vzz_1e21_V_per_m2": 2.75, "asymmetry": 0.04, "isotope": "2H", "quadrupole_coupling_size_MHz": 0.19, "highest_NQR_line_MHz": 0.145}, "H4": {"Vzz_1e21_V_per_m2": 2.72, "asymmetry": 0.04, "isotope": "2H", "quadrupole_coupling_size_MHz": 0.188, "highest_NQR_line_MHz": 0.143}, "H5": {"Vzz_1e21_V_per_m2": 2.73, "asymmetry": 0.06, "isotope": "2H", "quadrupole_coupling_size_MHz": 0.189, "highest_NQR_line_MHz": 0.144}, "H6": {"Vzz_1e21_V_per_m2": 2.57, "asymmetry": 0.03, "isotope": "2H", "quadrupole_coupling_size_MHz": 0.178, "highest_NQR_line_MHz": 0.135}, "O1": {"Vzz_1e21_V_per_m2": 11.3, "asymmetry": 0.02, "isotope": "17O", "quadrupole_coupling_size_MHz": 7.02, "highest_NQR_line_MHz": 2.1}, "O2": {"Vzz_1e21_V_per_m2": 11.5, "asymmetry": 0.02, "isotope": "17O", "quadrupole_coupling_size_MHz": 7.13, "highest_NQR_line_MHz": 2.14}, "N1": {"Vzz_1e21_V_per_m2": -10.3, "asymmetry": 0.3, "Vzz_axis": "at 58° to its shortest bond (to C)", "isotope": "14N", "quadrupole_coupling_size_MHz": 5.08, "highest_NQR_line_MHz": 4.19}, "N2": {"Vzz_1e21_V_per_m2": -10.3, "asymmetry": 0.31, "Vzz_axis": "at 58° to its shortest bond (to C)", "isotope": "14N", "quadrupole_coupling_size_MHz": 5.1, "highest_NQR_line_MHz": 4.21}, "N3": {"Vzz_1e21_V_per_m2": -6.47, "asymmetry": 0.42, "Vzz_axis": "at 39° to its shortest bond (to C)", "isotope": "14N", "quadrupole_coupling_size_MHz": 3.2, "highest_NQR_line_MHz": 2.73}, "N4": {"Vzz_1e21_V_per_m2": -6.49, "asymmetry": 0.36, "Vzz_axis": "at 39° to its shortest bond (to C)", "isotope": "14N", "quadrupole_coupling_size_MHz": 3.21, "highest_NQR_line_MHz": 2.69}, "S": {"Vzz_1e21_V_per_m2": 5.61, "asymmetry": 0.1, "isotope": "33S", "quadrupole_coupling_size_MHz": 9.42, "highest_NQR_line_MHz": 4.72}}}, "structure": {"cell": {"a": 5.013, "b": 8.724, "c": 12.353, "alpha": 71.47, "beta": 87.76, "gamma": 87.41}, "sites": [["C", "2i", 0.0483, 0.2538, 0.048], ["C", "2i", 0.069, 0.025, 0.2605], ["C", "2i", 0.0774, 0.9064, 0.3773], ["C", "2i", 0.0902, 0.6987, 0.597], ["C", "2i", 0.0977, 0.3243, 0.4746], ["C", "2i", 0.1049, 0.2198, 0.5867], ["C", "2i", 0.1179, 0.9875, 0.8184], ["C", "2i", 0.1277, 0.8707, 0.9261], ["C", "2i", 0.2321, 0.2535, 0.13], ["C", "2i", 0.2693, 0.8227, 0.5529], ["C", "2i", 0.2783, 0.2446, 0.6691], ["C", "2i", 0.2828, 0.126, 0.7882], ["H", "2i", 0.0499, 0.3473, 0.9658], ["H", "2i", 0.1022, 0.6218, 0.6849], ["H", "2i", 0.2384, 0.421, 0.4467], ["H", "2i", 0.2716, 0.8811, 0.9865], ["H", "2i", 0.3775, 0.3475, 0.1119], ["H", "2i", 0.4251, 0.8432, 0.6053], ["O", "2i", 0.1633, 0.6597, 0.2229], ["O", "2i", 0.4229, 0.467, 0.8262], ["N", "2i", 0.2438, 0.1433, 0.2333], ["N", "2i", 0.2636, 0.9241, 0.4461], ["N", "2i", 0.4265, 0.3673, 0.6541], ["N", "2i", 0.4333, 0.1656, 0.8566], ["S", "2i", 0.4499, 0.6524, 0.2177]], "relaxed_in": "r²SCAN+rVV10", "starting_structure": "a measured one from the Crystallography Open Database"}, "ground_state": {"method": "r²SCAN+rVV10", "program": "dft", "energy_above_hull_meV_per_atom": 295, "magnetic_order": "none"}, "notes_on_the_results": {"notes": ["By Löwdin's projections, N1's p orbital along the axis of Vzz holds 1.62 electrons, and the two across it 1.13 each on average; N2's p orbital along the axis of Vzz holds 1.62 electrons, and the two across it 1.13 each on average; N4's p orbital along the axis of Vzz holds 1.54 electrons, and the two across it 1.21 each on average. These counts move charge from anions to cations, so they compare only between sites with like neighbours, and to about 0.03 electron. In our tests such counts followed large changes of a gradient, but not always those of about 10%.", "The remaining notes are on the crystal's structure and ground state.", "In our tests on crystals of molecules, so narrow a gap in r²SCAN+rVV10 was typically 25 to 40% narrower than HSE06's, which may itself be too narrow."]}, "run_times": {"this_property": ["r²SCAN+rVV10 single point with electric field gradients (50 atoms, 96 k-points): 24 s on 16 vCPUs (AMD EPYC).", "r²SCAN+rVV10 single point (50 atoms, 96 k-points): 46 s on 16 vCPUs (Intel Xeon).", "Together these used 19 vCPU-minutes."]}}